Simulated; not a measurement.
{"formula": "KCuZrSe3", "space_group": "Cmcm", "property": "point defect", "of": {"defect": "Mg on Cu's site"}, "method": {"name": "r²SCAN supercell at one k-point, searched from several starting structures in PBEsol, corrected for its size, and set against HSE06's band edges", "program": "VASP 6.6.1, with our DFT code for the band edges and the permittivity, and pydefect 0.10.1 for the correction"}, "notes": ["Only the nearest neighbours are listed, so longer bonds may be left out.", "The remaining notes are on the crystal's structure and ground state.", "r²SCAN puts Cu's and Ag's filled d levels too high, so such a compound's gap is typically 0.6 to 1.1 eV too narrow, and can close."], "caution": "Some of these results are doubtful; see the notes after them.", "structure": {"cell": {"a": 3.898, "b": 14.682, "c": 10.206}, "sites": [["K", "4c", 0, 0.2519, 0.25], ["Cu", "4c", 0, 0.5328, 0.25], ["Zr", "4a", 0, 0, 0], ["Se", "4c", 0, 0.9328, 0.25], ["Se", "8f", 0, 0.3765, 0.5541]], "relaxed_in": "r²SCAN", "starting_structure": "a calculated one from the Materials Project"}, "values": {"host_band_gap_eV": 1.01, "stable_charges": [1, 0], "transition_levels": [{"charges": "+1/0", "above_valence_band_eV": 1.01, "below_conduction_band_eV": 0.0, "kind": "shallow donor"}], "formation_energy_with_fermi_level_at_valence_band_top_eV": {"+1": -0.27, "0": 0.74}, "formation_energy_with_fermi_level_in_mid_gap_eV": 0.24, "growth_for_these_energies": {"favours_the_defect": "most", "chemical_potentials_from_elements_at_0_K_eV": {"Mg": -1.64, "Cu": 0.0}, "in_equilibrium_with": ["elemental Cu", "solid K₂MgZr₂Se₆ from Alexandria"]}}, "ground_state": {"method": "r²SCAN", "program": "our DFT code", "energy_above_hull_meV_per_atom": 0, "magnetic_order": "none"}, "notes_on_the_results": {"notes": ["Charges from +1 to −1 were calculated, in a supercell of 60 atoms whose images lie 10.2 Å apart. There, at one mean-value k-point, away from Γ, VASP relaxed ten defect structures with PBEsol, and then, with r²SCAN, the best at each charge that the defect held. A relaxation stops, often at its first step in the second functional, once it is predicted to gain under 4 meV more in the first or 8 meV in the second, and that gain is counted. One that runs out of steps may have up to 50 meV left. The size correction (after Kumagai and Oba) uses a static permittivity of 8 to 137 by axis, from our DFT code's perturbation theory with r²SCAN. That functional gives this crystal a direct gap of only 0.51 eV, so the permittivity is a rough one, from a coarse k-mesh that avoids the points of high symmetry.", "Aligned by the mean electrostatic potential, HSE06's valence-band top lies 0.39 eV below r²SCAN's, and its conduction-band bottom 0.11 eV above r²SCAN's, whose gap is 0.51 eV with the supercell's settings. Unless it is said below, a deep level stays put while those edges move, so its depth changes by that edge's shift.", "The level (+1/0) is shallow: no deeper state of its electron was found by a search that began in PBEsol, and a hydrogen-like model with a calculated band mass of 0.58 free-electron masses binds it by under 0.01 eV.", "At a charge of +1, it has 4 Se at 2.47 Å, where Cu had 4 Se at 2.40 to 2.44 Å.", "At a charge of −1 the extra electrons spread widely from each of the search's usual starting structures that settled in PBEsol, whose conduction band lies too low. So four distorted starting structures were relaxed again at a k-point where that band lies 0.36 eV higher. None gave a settled structure with those electrons localised in the gap. A DX centre isn't ruled out.", "With the Fermi level less than 0.27 eV above the valence-band top its energy is below zero, so it would form until it had pushed the Fermi level back."], "on_the_method": {"known_error": "Twenty donors' levels were 0.15 eV from measured ones on average, but the seven deeper than 0.1 eV were 0.4 off and the worst 1.4; formation energies were 0.5 eV off for Schottky and Frenkel pairs, nearly all in halides, and a like calculation of neutral oxygen vacancies was 0.8 eV off."}}, "run_times": {"this_property": ["Our DFT code, r²SCAN single point (12 atoms, 48 k-points): 15 s on 4 vCPUs (Intel Xeon Platinum 8488C).", "Our DFT code, HSE06 single point with band energies (12 atoms, 81 k-points, bands at 3 k-points): 5.0 min on 16 vCPUs (Intel Xeon).", "Our DFT code, r²SCAN single point with band energies (12 atoms, 81 k-points, bands at 4 k-points): 9 s on 4 vCPUs (AMD EPYC).", "Our DFT code, r²SCAN DFPT permittivity and Born charges with their ground state (12 atoms, 48 k-points): 2.6 min on 16 vCPUs (AMD EPYC).", "Our DFT code, r²SCAN DFPT Γ-point phonons with their ground state (12 atoms, 48 k-points): 41 min on 16 vCPUs (Intel Xeon).", "pydefect, finite-size charge corrections, 9 runs: 3 to 4 s each on 4 vCPUs (AMD EPYC), summing to 33 s.", "Its runs, timed or not, include those on the perfect crystal, and any on an element, but not those behind its hull of competing phases."]}}